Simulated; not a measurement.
{"formula": "Cu3VSe4", "space_group": "P-43m", "property": "point defect", "of": {"defect": "Br on Se's site"}, "method": {"name": "HSE06 supercell at one k-point, with the atoms held where r²SCAN left them after a search in PBEsol, and corrected for its size", "program": "VASP 6.6.1, with our DFT code for the band gap and the permittivities, and pydefect 0.10.1 for the correction", "known_error": "Twenty donors' levels were 0.13 eV from measured ones on average, but the eight deeper than 0.1 eV were 0.3 off and the worst 1.2."}, "notes": ["Charges from +1 to −1 were calculated, in a supercell of 48 atoms whose images lie 9.7 Å apart. There, at one mean-value k-point, away from Γ, VASP relaxed eleven defect structures with PBEsol, and then, with r²SCAN, the best at each charge that the defect held. A relaxation stops, often at its first step in the second functional, once it is predicted to gain under 4 meV more in the first or 8 meV in the second, and that gain is counted. One that runs out of steps may have up to 50 meV left. The size correction (after Kumagai and Oba) uses a static permittivity of 8.1.", "Each charge's spin was chosen at a k-point that splits degenerate levels, and in PBEsol unless another came close there, so a higher one may be the true one. Only the nearest neighbours are listed, so longer bonds may be left out.", "The remaining notes are on the crystal's structure and ground state.", "r²SCAN puts Cu's and Ag's filled d levels too high, so such a compound's gap is typically 0.6 to 1.1 eV too narrow, and can close."], "structure": {"cell": {"a": 5.582}, "sites": [["Cu", "3c", 0, 0.5, 0.5], ["V", "1b", 0.5, 0.5, 0.5], ["Se", "4e", 0.2573, 0.2573, 0.2573]], "relaxed_in": "r²SCAN", "starting_structure": "a calculated one from the Materials Project"}, "values": {"host_band_gap_eV": 1.73, "stable_charges": [1, 0, -1], "transition_levels": [{"charges": "+1/0", "above_valence_band_eV": 0.2, "below_conduction_band_eV": 1.53}, {"charges": "0/-1", "above_valence_band_eV": 1.02, "below_conduction_band_eV": 0.71}]}, "ground_state": {"method": "r²SCAN", "program": "our DFT code", "energy_above_hull_meV_per_atom": 0, "magnetic_order": "none"}, "notes_on_the_results": {"notes": ["VASP then ran HSE06 on three of the defect's structures and on the perfect cell, with the atoms held. Those are the states that were stable in r²SCAN or might become so, and the hybrid hasn't tested any other charge. The valence-band top is the perfect cell's highest level, moved by r²SCAN's step from its k-point to the true top, and the gap of 1.7 eV is HSE06's by our DFT code.", "As the Fermi level rises through the gap, the defect's charge goes from +1 to 0, then −1. (+1/0) lies 0.20 eV above the valence-band top and 1.53 eV below the conduction-band bottom. (0/−1) lies 1.02 eV above the valence-band top and 0.71 eV below the conduction-band bottom.", "Counting from the valence-band top, the study from r²SCAN's energies, in the same gap, has (+1/0) at 0.67 eV; (0/−1) at 1.29 eV.", "At a charge of +1, it has 1 V at 2.41 Å and 3 Cu at 2.54 Å, where Se had 1 V at 2.35 Å and 3 Cu at 2.39 Å. At a charge of 0, with one unpaired electron and 82% of the atoms' spin on one V, it has 1 V at 2.47 Å and 3 Cu at 2.56 to 2.66 Å, where Se had 1 V at 2.35 Å and 3 Cu at 2.39 Å. At a charge of −1, with two unpaired electrons and 91% of the atoms' spin on one V, it has 1 V at 2.51 Å and 3 Cu at 2.65 Å, where Se had 1 V at 2.35 Å and 3 Cu at 2.39 Å."]}, "run_times": {"this_property": ["Our DFT code, r²SCAN single point (8 atoms, 54 k-points): 7 s on 4 vCPUs (AMD EPYC).", "Our DFT code, HSE06 single point with band energies (8 atoms, 5×5×5 k-mesh, bands at 4 k-points): 63 s on 16 vCPUs (AMD EPYC).", "Our DFT code, r²SCAN single point with band energies (8 atoms, 108 k-points, bands at 4 k-points): 13 s on 4 vCPUs (Intel Xeon).", "Our DFT code, r²SCAN DFPT Γ-point phonons, permittivity and Born charges with their ground state (8 atoms, 128 k-points, further k-points of its own for the field's response): 59 s on 4 vCPUs (AMD EPYC 9R45).", "pydefect, finite-size charge corrections, 13 runs: 2 to 4 s each on 4 vCPUs, summing to 34 s.", "Its runs, timed or not, include those on the perfect crystal, and the semilocal search for the defect's structures."]}}